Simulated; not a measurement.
{"formula": "FePd9Ag2", "space_group": "P4/mmm", "property": "magnetocrystalline anisotropy and orbital moments", "method": {"name": "r²SCAN with spin–orbit coupling, in the projected form, by second variation, summed by tetrahedra", "program": "dft", "known_error": "On 20 ferromagnetic metals in our tests, given their measured structures and orders, it had the measured easy direction for 16 and the anisotropy constant within a factor of two for 10, but another order can reverse its sign. r²SCAN has no unique form for spins that can tilt. On 60 random magnets with small cells, in the DFT code but with smearing, older PAW data and coarser k-meshes, the spin–orbit part in its multicollinear form, which we trust less, differed from the projected form's by a median of 21%, and had the other sign for 6. In the projected form, second variation came within 10% of self-consistent runs for 56 of the 58 of those that had both."}, "notes": ["The anisotropy is for 0 K, and includes the dipolar energy. We haven't tested the orbital moments against measurements.", "An element's sites are numbered as they come in the structure.", "The remaining notes are on the crystal's structure and ground state.", "r²SCAN puts the magnetic metals Cr, Fe and Co too low in energy beside many of their compounds, so one that has been made can seem unstable, most of all where that element is among its competing phases.", "r²SCAN can give a metal moments that are too large, or that the real one lacks, and can choose the wrong order."], "structure": {"cell": {"a": 3.938, "c": 11.683}, "sites": [["Fe", "1a", 0, 0, 0], ["Pd", "1c", 0.5, 0.5, 0], ["Pd", "2e", 0, 0.5, 0.5], ["Pd", "2h", 0.5, 0.5, 0.3284], ["Pd", "4i", 0, 0.5, 0.1572], ["Ag", "2g", 0, 0, 0.33]], "relaxed_in": "r²SCAN", "starting_structure": "a calculated one from the Alexandria database"}, "values": {"anisotropy_constant_MJ_per_m3": -0.68, "anisotropy_energy_meV_per_magnetic_atom": -0.77, "easy_plane_at_right_angles_to": "c", "direction_is_clear_of_the_k_point_error": true, "field_that_turns_it_out_of_the_plane_T": 4.7, "spin_magnetisation_T": 0.36, "orbital_moments_μB": {"spins along c": {"Fe": 0.06, "Pd1": 0.034, "Pd2": 0.019, "Pd3": 0.022, "Pd4": 0.034}, "spins along a": {"Fe": 0.063, "Pd1": 0.032, "Pd2": 0.019, "Pd3": 0.028, "Pd4": 0.037}}}, "ground_state": {"method": "r²SCAN", "program": "dft", "energy_above_hull_meV_per_atom": 24, "magnetic_order": "ferromagnetic"}, "notes_on_the_results": {"notes": ["Spin–orbit coupling is added to the collinear state by second variation. In r²SCAN the spin moments within atomic spheres are Fe 3.58, Pd1 0.36, Pd2 0.14, Pd3 0.20, Pd4 0.32 μB. The magnetic atoms are taken to be those of Fe.", "The spins lie in the plane at right angles to c. Along c they cost 0.77 meV per magnetic atom more, so K = −0.68 MJ/m³, to within about 0.06 from the k-points and how they are summed.", "In meV per magnetic atom, the energy along a less that along c is made of −0.68 from spin–orbit coupling in second variation with smearing, −0.02 from removing the smearing and −0.06 from the dipolar fields between the atoms (without a sample's shape). Half the change in each element's spin–orbit energy is Fe −0.09, Pd −0.59, Ag −0.01. That splits what two elements cause together equally between them, and would add up to the first part if second order were exact.", "Orbital moments are means over a site's atoms, projected on orthogonalised (Löwdin) atomic orbitals, in second variation, and positive where parallel to the atom's spin.", "As a magnet it has no easy axis, and so no magnetic hardness.", "The dipolar part is summed over the spin density of the run without spin–orbit coupling. It leaves out each atom's field on itself, taking an atom to be all the points that lie nearest to it.", "In its projected form, r²SCAN sees the spin density only along the direction that is being tested, so a tilt of the spins away from that direction has no exchange field.", "The finest k-mesh has 5,400 points. The directions' energies are summed on it by tetrahedra, which have no smearing but converge more slowly with the k-mesh. The density, the spin and orbital moments and the elements' shares have a Gaussian smearing of 0.1 eV. The PAW data and the cutoff, of 561 eV, are the defaults of the DFT code."]}, "run_times": {"this_property": ["r²SCAN single point (12 atoms, 200 k-points, spin-polarised): 67 s on 4 vCPUs (Intel Xeon).", "NumPy and SciPy, dipolar sum over the spin density: 11 s on 4 vCPUs (Intel Xeon).", "r²SCAN single point with force-theorem magnetic anisotropy, continued from the converged state, 2 runs (12 atoms, 200 k-points, spin-polarised): 8.1 min (1,600-point k-mesh for the non-self-consistent bands) and 21 min (5,400-point k-mesh for the non-self-consistent bands) on 4 vCPUs (Intel Xeon).", "Together these used 2.0 vCPU-hours."]}}